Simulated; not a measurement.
{"what": "Modifying a surface, as before an etch: H replaced by I, on diamond(111), with one H on each top C atom", "coverage": "12 exchanges in the cell, which is 13.7 per nm², or 3/4 for each (1×1) cell of the unreconstructed face", "series": "The coverage changes, through 1, 4, 8 and 12 in the cell.", "method": "Plane-wave PAW DFT in our DFT code, with a smooth cutoff centred on 570 eV, a Γ-centred 3×3 mesh, a dipole correction, and Gaussian smearing of 0.02 eV, extrapolated to zero. Slabs and gases were relaxed in r²SCAN+rVV10. RPBE, rev-vdW-DF2 and HSE06 are single points on the r²SCAN+rVV10 structures and lattice, and of those only rev-vdW-DF2 has dispersion. The cell keeps the untreated lattice, so a modified layer can be strained. Energies have no zero-point, thermal or spin–orbit terms, and none is a barrier. Each slab's energy had a search for lower electronic states, spin-polarised ones included (a lighter one in HSE06). Each gas is the lowest of a few shapes, in each functional's own lowest spin, which needn't be the measured ground state.", "starting_surface": "C₉₆H₃₂, over 87.7 Å². The slab was cut from the bulk crystal, with 3 bilayers and an H-capped back. The lowest bilayer and its H are held.", "search": "Basin hopping with short anneals, on the learned potentials PET-MAD-XS and PET-MAD-S (1.6), which have no spin, tried 13,780 structures, with the added atoms on the surface, in its bonds and beneath it. From the lowest, 200 more were tried on another learned potential. In at least one round the lowest there didn't count, as part of its layer had come off or stood too high. The lowest structures at a lower coverage (repeated at other sites), at a neighbouring coverage (after a further search) and with other added elements were also tried here, first on a learned potential. The surface's own atoms could move, but none was added or lost beyond the exchange, which fixes only the net composition. A structure didn't count if a molecule had come off (but for a hydride that hydrogen bonds hold), if two like added atoms had bonded, if one lay among the held atoms, or if it stood over 6 Å above the starting top. DFT calculated 17 of them and relaxed 4, with PET-MAD-S choosing the optimiser's steps. The lowest in this cell needn't be the real surface's form, nor one that it can reach.", "known_errors": "This kind's check against measurements passed for structures, and missed for energies and levels. In r²SCAN+rVV10, 25 bond lengths of adatoms on metals, Si and Ge were off by a mean 1.3% (0.03 Å), and the commonest site was right in all 30 layers, though for I on Ni(100) the lowest structure was a rebuilt one, and not the measured overlayer. It overbound H, O, Cl and I on metals by a mean 12% of the bond to the free atom (0.41 eV in 14 cases, against a mark of 8%), and by 28% in the four with a halogen. On those 14, rev-vdW-DF2 erred by 12% and RPBE by 5%. They take the lowest calculated coverage, which can be below the measured one. In r²SCAN+rVV10, eight changes of a work function, ionisation energy or electron affinity were off by a mean 38% (0.51 eV, against a mark of 25%), and 11 of 12 measured signs were right. The largest error was 87% (2.6 eV), for O on diamond, where the search found a rebuilt layer that the real surface needn't have. No binding energy was checked on a semiconductor. Against nine measured enthalpies of reactions among main-group gases, the bare electronic energies were off by a mean 2% (0.16 eV) in r²SCAN+rVV10, 8% in RPBE, 5% in rev-vdW-DF2 and 2% in HSE06. Against four of tungsten's fluorides, which also lack spin–orbit coupling, r²SCAN+rVV10 overbound by a mean 7% (0.9 eV). Removal energies haven't been checked against measurements, and aren't etch rates. They can jump by several eV between coverages, with how well the hole heals. Of about 1,600 whose remaining atoms another calculation also reached, a fifth were over 10% lower with the rest in its lowest known form. RPBE's removal energies can be far below the others'. In one test each on Si, TiN and HfO₂, relaxing the slabs in RPBE at its own volume raised them by 1, 5 and 19% (up to 0.65 eV), which closed under a fifth of that difference. A second search, twice as hard and from another seed, ended over 0.05 eV a cell above or below the first in 3 of 78 plain overlayers, and in 33 of 76 rebuilt layers. Those 33 differed by a median 3% of the mean reaction energy (0.04 eV), and four by over 10%. On the same structures and one k-point, VASP differed from our DFT code by a mean 0.7% in both 173 reaction energies (0.01 eV) and 100 removal energies (0.03 eV). Lower structures can still have been missed. A rebuilt layer's shift of levels depends on the structure that its search ended in, which all the methods share. In 76 such layers a second search moved it by a mean 22% (0.24 eV) in r²SCAN+rVV10, and by up to 2 eV, with a change of sign. It moved 78 plain overlayers' shifts by a mean 4%, and seven of those by 0.05 to 0.5 eV.", "doubts": ["Some of these results are doubtful; see the notes after them."], "lowest_structure_in_r²SCAN+rVV10": "Back bonds broken in the cell, besides those of the atoms that were exchanged: 34. Added atoms that lie beneath a neighbour: 0. Atoms other than H, N, O, S and halogens that lie over 1.2 Å from the starting places that they best match: 18 C (up to 3.6 Å; 16 lifted by over 1.5 Å, and at most 2.8). With so many moved, another matching of the atoms could give far fewer broken and new bonds. New bonds among the surface's own atoms: 18 C–C. Of the added I, 8 pairs lie only 3.22 to 3.32 Å apart, against 2.67 in I₂(g). That is beyond our limit for a bond, and they may be partly bonded or only crowded. DFT also reached a lower structure, which doesn't count, as I had come off it. The lowest that doesn't count lies 2.32 eV a cell below this one (6% of the first reaction's size).", "reaction_energies_eV (negative is downhill)": [{"reaction": "H(surface) + HI(g) → I(surface) + H₂(g)", "mean_from_the_starting_surface": {"r²SCAN+rVV10": 3.06, "RPBE": 3.36, "rev-vdW-DF2": 2.88, "HSE06": 3.63}, "methods_on_its_sign": "they agree", "mean_from_8_to_12_in_the_cell": {"r²SCAN+rVV10": 5.14, "RPBE": 4.91, "rev-vdW-DF2": 4.9, "HSE06": 5.94}}, {"reaction": "H(surface) + 1/2 I₂(g) → I(surface) + 1/2 H₂(g)", "mean_from_the_starting_surface": {"r²SCAN+rVV10": 3.01, "RPBE": 3.32, "rev-vdW-DF2": 2.87, "HSE06": 3.55}, "methods_on_its_sign": "they agree"}], "taking_off_an_atom": {"about": "The energy to take one atom of the surface into the gas, alone or with ligands from within 5 Å. PET-MAD-S ranked up to 12 unlike atoms that have enough within that reach, mostly with only their own and the nearest others, and DFT relaxed what the easiest of those left behind. That had no further search, so each value is an upper bound on its reaction's energy in this cell. A lone atom was taken from a modified site. Bonds and moves are net changes, since a like atom can drop into the hole. Only these products were tried.", "from_this_surface": [{"leaves_as": "CI₂(g)", "its_unpaired_electrons_in_r²SCAN+rVV10": 0, "energy_eV": {"r²SCAN+rVV10": -0.33, "RPBE": -2.87, "rev-vdW-DF2": -0.07, "HSE06": -0.86}, "methods_on_the_sign": "they agree", "bonds_cut": {"C–C": 2, "C–I": 4}, "net_bonds_gained_by_the_rest": {"C–I": -1}, "its_ligands": "It had 1 of its 2 ligands, and took 1 from other atoms.", "atoms_tried": 12, "largest_move_of_the_rest_Å": 1.08}, {"leaves_as": "CI₄(g)", "its_unpaired_electrons_in_r²SCAN+rVV10": 0, "energy_eV": {"r²SCAN+rVV10": -3.84, "RPBE": -7.52, "rev-vdW-DF2": -3.15, "HSE06": -5.24}, "methods_on_the_sign": "they agree", "bonds_cut": {"C–C": 2, "C–I": 6}, "net_bonds_gained_by_the_rest": {"C–I": -1}, "its_ligands": "It had 1 of its 4 ligands, and took 3 from other atoms.", "atoms_tried": 12, "largest_move_of_the_rest_Å": 1.46}], "from_the_starting_surface": [{"leaves_as": "CH(g)", "its_unpaired_electrons_in_r²SCAN+rVV10": 1, "energy_eV": {"r²SCAN+rVV10": 11.48, "RPBE": 10.68, "rev-vdW-DF2": 11.51, "HSE06": 11.79}, "methods_on_the_sign": "they agree", "bonds_cut": {"C–C": 3}, "its_ligands": "It had 1 of its 1 ligand already.", "atoms_tried": 2, "largest_move_of_the_rest_Å": 0.11}]}, "the_modified_layer": {"about": "All in r²SCAN+rVV10, as means over each group. For the surface's own atoms, two numbers are the values before and after the modification. Bonds are judged by distance. A back bond joins two of the starting surface's atoms, other than H and terminal groups, and counts as broken once it's 25% longer or another atom has gone into it. ICOHP (more negative for a stronger covalent bond, and not a bond energy) and the bond order ICOBI come from our DFT code's own, still provisional projection, and compare only between bonds of the same elements. Bader's charges are left out where their basins are in doubt. Löwdin's depend on the projection, and show only trends.", "added_atoms": [{"atoms": "9 I, bonded to 1 C", "height_over_those_Å": 1.58, "Bader_charge_e": 0.17, "Löwdin_charge_e": 0.22, "I–C": {"length_Å": 2.15, "range_Å": [2.08, 2.29], "ICOHP_eV": -5.4, "ICOBI": 0.88}}, {"atoms": "2 I, bonded to 3 C", "height_over_those_Å": 0.97, "Bader_charge_e": 0.67, "Löwdin_charge_e": 0.87, "I–C": {"length_Å": 2.307, "range_Å": [2.06, 2.51], "ICOHP_eV": -2.93, "ICOBI": 0.47}}, {"atoms": "1 I, bonded to 4 C", "height_over_those_Å": 0.63, "Bader_charge_e": 0.73, "Löwdin_charge_e": 0.96, "I–C": {"length_Å": 2.295, "range_Å": [2.21, 2.45], "ICOHP_eV": -2.46, "ICOBI": 0.37}}], "lowest_and_highest_added_atom_over_the_starting_top_Å": [-1.03, 3.48], "mean_distance_to_the_nearest_like_added_atom_Å": {"I": 3.34}, "the_surface's_atoms": [{"atoms": "8 C, bonded to 1 I of the added atoms", "rise_Å": 0.03, "Bader_charge_e": [0.01, -0.16], "change_of_Löwdin_charge_e": -0.08, "back_bonds_an_atom": {"before": 3.8, "kept": 3.0, "broken": 0.8}, "kept_back_bonds": {"to": "C", "length_Å": [1.537, 1.498], "ICOHP_eV": [-10.69, -12.28], "ICOBI": [0.956, 1.045]}}, {"atoms": "7 lifted C, bonded to 1 I of the added atoms", "rise_Å": 2.36, "Bader_charge_e": [0.02, -0.25], "change_of_Löwdin_charge_e": -0.09, "back_bonds_an_atom": {"before": 3.1, "kept": 0.1, "broken": 3.0, "new": {"C": 1.9}}, "kept_back_bonds": {"to": "C", "length_Å": [1.532, 1.411], "ICOHP_eV": [-10.78, -15.48], "ICOBI": [0.967, 1.34]}}, {"atoms": "1 C, bonded to 2 I of the added atoms", "rise_Å": 0.24, "Bader_charge_e": [0.02, -0.22], "change_of_Löwdin_charge_e": -0.01, "back_bonds_an_atom": {"before": 3.0, "kept": 1.0, "broken": 2.0, "new": {"C": 2.0}}, "kept_back_bonds": {"to": "C", "length_Å": [1.532, 1.518], "ICOHP_eV": [-10.79, -11.59], "ICOBI": [0.967, 0.988]}}, {"atoms": "1 lifted C, bonded to 2 I of the added atoms", "rise_Å": 2.8, "Bader_charge_e": [0.02, -0.3], "change_of_Löwdin_charge_e": -0.2, "back_bonds_an_atom": {"before": 4.0, "kept": 0.0, "broken": 4.0, "new": {"C": 2.0}}}], "broken_back_bonds_in_the_cell": 34, "the_cell's_net_and_summed_absolute_moments_μB": {"after": [1.11, 1.1], "note": "No whole number of unpaired electrons gives that net moment for this count of electrons. It comes from partly filled bands on a coarse mesh, and needn't be real."}}, "levels_eV": {"about": "The edges are the highest filled and lowest empty levels on the mesh, from the vacuum over the top face. The whole slab's are often states of its untreated back, so the upper half's take only levels with a third or more of their weight above about the starting slab's middle, and can jump by 1 eV or more as a level crosses that share. They are a thin slab's, which may be surface states, and aren't the bulk's ionisation energy or electron affinity.", "edges": {"r²SCAN+rVV10": {"before": {"whole_slab": [-3.81, -0.7], "upper_half": [-3.81, -0.7]}, "after": "little or no gap, with the Fermi level at -3.77"}, "HSE06": {"before": {"whole_slab": [-4.24, -0.72], "upper_half": [-4.24, -0.72]}, "after": "little or no gap, with the Fermi level at -3.75"}}, "rise_of_the_vacuum_level_over_the_held_atoms'_potential": {"r²SCAN+rVV10": 1.78, "RPBE": 1.59, "rev-vdW-DF2": 1.49, "HSE06": 1.95}}, "other_structures": {"others_that_r²SCAN+rVV10_relaxed_to_within_0.01_to_0.2_eV_a_cell": 1, "some_with_other_sites_or_bonds (which needn't be the next lowest)": [{"r²SCAN+rVV10_energy_above_this_one_eV_a_cell": 0.1, "added_atoms": "9 I bonded to 1 C; 2 I bonded to 4 C; 1 I bonded to 2 C. Broken bonds of the surface's own: 24. New ones: 8."}, {"r²SCAN+rVV10_energy_above_this_one_eV_a_cell": 0.32, "added_atoms": "8 I bonded to 1 C; 2 I bonded to 4 C; 1 I bonded to 1 C, with at least one of those over 0.6 Å above it; 1 I bonded to 3 C. Broken bonds of the surface's own: 28. New ones: 12."}]}, "structure": {"about": "Relaxed in r²SCAN+rVV10, in Cartesian Å, and without its 48 deepest atoms.", "cell": [[10.062, 0.0, 0.0], [-5.031, 8.714, 0.0], [0.0, 0.0, 26.0]], "added": ["I -3.74 8.01 12.29", "I 4.33 3.21 12.13", "I 0.42 5.60 12.12", "I 7.48 1.44 12.10", "I -2.69 4.78 11.71", "I -0.55 8.61 11.51", "I 3.56 6.28 11.42", "I 1.16 2.56 11.36", "I 9.22 0.26 9.59", "I 2.72 5.81 8.00", "I -1.10 8.18 7.80", "I 0.69 2.78 7.78"], "others": ["C -0.06 5.83 10.05", "C 4.15 3.39 10.02", "C -4.00 8.08 10.02", "C 7.00 1.77 10.02", "C 5.15 5.71 9.98", "C 0.81 8.20 9.97", "C -1.85 4.03 9.96", "C 2.39 1.54 9.95", "C 0.56 6.94 9.41", "C -0.91 4.90 9.37", "C 4.81 4.46 9.35", "C 5.81 6.76 9.35", "C 1.85 0.40 9.35", "C 3.37 2.42 9.34", "C 6.51 0.60 9.34", "C 7.62 2.87 9.33", "C 0.88 6.74 7.95", "C 6.74 0.50 7.92", "C -0.82 4.87 7.91", "C 3.40 2.45 7.91", "C 4.83 4.47 7.91", "C 7.83 2.72 7.90", "C 5.86 6.77 7.90", "C 1.88 0.31 7.90", "C 7.42 1.53 7.23", "C 1.12 8.06 7.23", "C -1.41 3.71 7.22", "C -0.03 5.79 7.22", "C 4.04 3.47 7.22", "C 5.26 5.67 7.22", "C -3.79 7.95 7.21", "C 2.39 1.57 7.21", "H 3.80 8.02 6.76", "H -2.51 5.80 6.70", "H 5.06 1.47 6.68", "H 6.31 3.62 6.67", "C 0.01 5.80 5.71", "C 3.82 3.60 5.71", "C 1.25 7.99 5.71", "C 7.54 1.46 5.71", "C 5.08 5.78 5.70", "C -3.78 7.98 5.70", "C -1.29 3.65 5.70", "C 2.50 1.47 5.68", "C 3.78 7.99 5.66", "C 2.54 5.80 5.65", "C -2.51 5.81 5.62", "C 1.23 3.61 5.61", "C 5.04 1.45 5.60", "C -1.26 8.01 5.60", "C 0.00 1.46 5.60", "C 6.30 3.62 5.59", "C 2.52 4.34 5.24", "C 1.27 6.53 5.21", "C 3.79 6.53 5.20", "C 8.80 2.18 5.19", "C 7.55 0.00 5.19", "C -0.01 4.36 5.18", "C 2.50 0.01 5.18", "C -0.01 0.01 5.18", "C -1.26 6.54 5.16", "C -3.76 6.53 5.15", "C 3.77 2.17 5.15", "C 5.05 4.35 5.14", "C 5.03 0.01 5.13", "C 7.54 4.36 5.13", "C 6.29 2.18 5.13", "C 1.24 2.18 5.12"]}, "notes_on_the_results": {"doubts": ["It has little or no gap in r²SCAN+rVV10, and the mesh was chosen for a slab with one."]}, "run_times": ["r²SCAN+rVV10 relaxation of the starting surface in our DFT code, with other functionals' single points (128 atoms): 671 s on 16 vCPUs (AMD EPYC 9755).", "r²SCAN+rVV10 relaxations of a gas in our DFT code, with other functionals' single points, 6 runs (2 to 5 atoms): 29 to 1,543 s each on 8 vCPUs (AMD EPYC, AMD EPYC 9755, Intel Xeon).", "relaxations with the treatment undone, on the learned potential PET-MAD-S (1.6): 163 s on 16 vCPUs (AMD EPYC 9755).", "r²SCAN+rVV10 relaxations of the surfaces that products leave behind, in our DFT code, with other functionals' single points, 2 runs (125 to 126 atoms): 3,069 to 5,525 s each on 16 vCPUs (Intel Xeon 6975P-C).", "HSE06 single points in our DFT code, from r²SCAN+rVV10's states, 2 runs (123 to 128 atoms): 67 to 123 s each on one H100.", "a look for atoms to remove, on the learned potential PET-MAD-S (1.6): 130 s on 16 vCPUs (AMD EPYC 9755).", "basin hopping on the learned potentials PET-MAD-XS and PET-MAD-S (1.6), 3 runs (128 atoms): 3,581 to 4,365 s each on 16 vCPUs (AMD EPYC).", "random changes to structures, with no calculation: 11 s on 4 vCPUs (Intel Xeon).", "relaxations with a learned potential, and not DFT, 2 runs (128 atoms): 6 to 36 s each on one shared H100.", "r²SCAN+rVV10 relaxations of a coverage's candidates in our DFT code, with other functionals' single points (128 atoms): 6,494 s on 16 vCPUs (Intel Xeon 6975P-C)."]}